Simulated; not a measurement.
{"formula": "RbPaS3", "space_group": "Pm-3m", "property": "point defect", "of": {"defect": "S vacancy"}, "method": {"name": "r²SCAN+rVV10 supercell at one k-point, searched from several starting structures in PBEsol, corrected for its size, and set against HSE06's band edges", "program": "VASP 6.6.1, with our DFT code for the band edges and the permittivity, our DFT code for the search for higher spins, and pydefect 0.10.1 for the correction", "known_error": "Seven anion vacancies' levels were 0.6 eV from measured ones on average; formation energies were 0.5 eV off for Schottky and Frenkel pairs, nearly all in halides, and a like calculation of neutral oxygen vacancies was 0.8 eV off."}, "notes": ["Charges from +2 to 0 were calculated, in a supercell of 50 atoms whose images lie 11.7 Å apart. There, at one mean-value k-point, away from Γ, VASP relaxed six defect structures with PBEsol, and then, with r²SCAN+rVV10, the best at each charge that the defect held. A relaxation stops, often at its first step in the second functional, once it is predicted to gain under 4 meV more in the first or 8 meV in the second, and that gain is counted. One that runs out of steps may have up to 50 meV left. The size correction (after Kumagai and Oba) uses a static permittivity of 26.", "The remaining notes are on the crystal's structure and ground state.", "Few compounds of Pa have been made, so a missing competing phase is likelier than usual.", "The gap in r²SCAN+rVV10 is typically 20 to 30% too narrow, by our tests.", "With spin–orbit coupling a gap in r²SCAN+rVV10 is usually too narrow, so it needn't be nearer the real one than the gap without."], "caution": "Some of these results are doubtful; see the notes after them.", "structure": {"cell": {"a": 5.238}, "sites": [["Rb", "1a", 0, 0, 0], ["Pa", "1b", 0.5, 0.5, 0.5], ["S", "3c", 0, 0.5, 0.5]], "relaxed_in": "r²SCAN+rVV10", "starting_structure": "a calculated one from the Open Quantum Materials Database"}, "values": {"host_band_gap_eV": 2.12, "stable_charges": [2, 1, 0], "further_charges_may_be_stable": true, "transition_levels": [{"charges": "+2/+1", "above_valence_band_eV": 1.12, "below_conduction_band_eV": 1.01}, {"charges": "+1/0", "above_valence_band_eV": 1.51, "below_conduction_band_eV": 0.61}], "formation_energy_with_fermi_level_at_valence_band_top_eV": {"+2": -0.75, "+1": 0.37, "0": 1.88}, "formation_energy_with_fermi_level_in_mid_gap_eV": 1.37, "growth_for_these_energies": {"favours_the_defect": "most", "chemical_potentials_from_elements_at_0_K_eV": {"S": -1.45}, "in_equilibrium_with": ["solid Rb₂Pa₂S₅ from Alexandria"]}, "opposite_growth": {"chemical_potentials_from_elements_at_0_K_eV": {"S": 0.0}, "in_equilibrium_with": ["elemental S"], "adds_to_formation_energy_eV": 1.45}, "unpaired_electrons": {"+2": 0, "+1": 1, "0": 2}, "capture_of_a_carrier": {"charge_before": 1, "captures": "hole", "zero_phonon_line_eV": 1.12, "relaxation_energy_eV": 0.27, "mean_phonon_energy_meV": 46, "huang_rhys_factor": null, "classical_barrier_to_nonradiative_capture_eV": null, "emission_peak_if_radiative_eV": 0.85, "emission_width_at_300_K_eV": 0.31}}, "ground_state": {"method": "r²SCAN+rVV10", "program": "our DFT code", "energy_above_hull_meV_per_atom": 0, "magnetic_order": "none"}, "notes_on_the_results": {"notes": ["Aligned by the mean electrostatic potential, HSE06's valence-band top lies 0.27 eV below r²SCAN+rVV10's, and its conduction-band bottom 0.33 eV above r²SCAN+rVV10's, whose gap is 1.52 eV with the supercell's settings. These values leave out spin–orbit coupling, which narrows the ground state's gap by 0.28 eV. Unless it is said below, a deep level stays put while those edges move, so its depth changes by that edge's shift.", "At a charge of +2, its 2 nearest Pa (at first 2.62 Å away) move about 0.1 Å outwards. At a charge of +1, with one unpaired electron and 88% of the atoms' spin on two Pa, its 2 nearest Pa (at first 2.62 Å away) move about 0.05 Å outwards. At a charge of 0, with two unpaired electrons and 86% of the atoms' spin on two Pa, its 2 nearest Pa (at first 2.62 Å away) move about 0.05 Å outwards.", "Where a closed shell's last filled and first empty orbitals lay close in energy and were at least partly localised, our DFT code relaxed it in r²SCAN+rVV10 both without spin and as a triplet. For the charge of 0, where they lay 0.01 eV apart, the triplet was then relaxed in VASP too, and there it lies 0.60 eV lower than the closed shell, and so takes its place. No state with opposed spins and no net moment was sought.", "At a charge of +1 the defect can capture a hole from the valence-band top, which frees 1.12 eV. The atoms then move, by 1.6 amu^½ Å in mass-weighted distance, and give 0.27 eV to phonons, so the emission peaks at 0.85 eV. Of that relaxation, 0.15 eV is the correction for the cell's size, mostly for the ions' polarisation beyond it. The motion and its forces are only those within the cell. By the forces that set off that motion, the phonons' mean energy is 46 meV. That makes the band 0.26 eV wide at half its height in the cold, and 0.31 eV at 300 K. The classical barrier to capture and the Huang–Rhys factor are too sensitive to the small forces that were left on the initial structure to be given. Any error in HSE06's gap passes into these energies. Stiff modes rule the phonons' mean energy, so a Huang–Rhys factor made from it would be a lower bound. In our tests in GaN, this method's emission peaks were 0.15 to 0.9 eV too low.", "Much of the conduction-band bottom lies on Pa, whose 5f levels r²SCAN+rVV10 misplaces, so the defect's levels are less sure than usual. No run was made at a negative charge, since the search stops where PBEsol shows no level of the defect's own for more electrons, so such a state isn't ruled out.", "With the Fermi level less than 0.38 eV above the valence-band top its energy is below zero, so it would form until it had pushed the Fermi level back.", "Each charge's spin was chosen at a k-point that splits degenerate levels, and in PBEsol unless another came close there or a triplet was run as above, so a higher one may be the true one."]}, "run_times": {"this_property": ["Our DFT code, r²SCAN single point, 2 runs (5 atoms): 4 s (54 k-points) and 6 s (256 k-points) on 4 vCPUs (AMD EPYC).", "Our DFT code, r²SCAN single point with band energies, 3 runs (5 atoms): from 4 s (54 k-points, bands at 9 k-points) to 6 s (128 k-points, bands at 4 k-points) on 4 vCPUs, summing to 16 s.", "Our DFT code, HSE06 single point (5 atoms, 54 k-points): 8 s on 16 vCPUs (Intel Xeon).", "Our DFT code, r²SCAN DFPT Γ-point phonons, permittivity and Born charges with their ground state (5 atoms, 5×5×5 k-mesh, 6×6×6 k-mesh for the field's response in a reduced basis, 10×10×10 k-mesh for the sum of the electric susceptibility): 2.3 min on 4 vCPUs (Intel Xeon).", "pydefect, finite-size charge corrections, 7 runs: 1 to 3 s each on 4 vCPUs (AMD EPYC), summing to 14 s.", "Our DFT code, r²SCAN+rVV10 relaxation of a supercell's atoms, to compare its spins, 2 runs (49 atoms, 1 k-point): 85 s (3 steps) and 7.7 min (spin-polarised, 4 steps) on 4 vCPUs (Intel Xeon).", "Its runs, timed or not, include those on the perfect crystal, and any on an element, but not those behind its hull of competing phases."]}}